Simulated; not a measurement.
{"material": "amorphous SiO₂/largely crystalline HfO₂ with an oxide layer of 75% Ga and 25% Nb", "family": "dipole layers between amorphous silica and largely crystalline hafnia", "design": {"dopant": "Nb", "codopant": "Ga", "share": 75}, "added_cations_1e14_per_cm2": {"Ga": 5.44, "Nb": 1.81}, "method": "Learned potentials made this structure. NEP89 quenched the two films, and PET-MAD relaxed them, and then, with every mass set to 25 u, melted the middle of the stack at 5000 K, held it at 3200 K for 4.5 ps, cooled it to 1400 K in 9 ps and then to 100 K, and relaxed it. r²SCAN at 500 eV (PAW, Γ point, dipole correction) then relaxed it for up to 12 steps, towards 0.12 eV/Å. Atoms tagged 0 stayed where the potentials put them, and those tagged 2 moved as one body. The undoped stacks' and crystalline oxides' values were calculated beforehand in the DFT code, with the same PAW files. A threshold shift is the vacuum step of a blank, which is the same stack with a layer of HfO₂, less this stack's.", "check_against_measurements": "This method missed its check: for six elements, differences between mean shifts were 0.32 V off, where 0.25 was allowed and predicting no change gives 0.44. That supports a large change's direction, and not its size. The other quantities are unchecked. No measured shift was compared for Ga. No measured shift was compared for Nb.", "limits": "There is no silicon channel, gate metal or fixed charge, and the layer was put at the interface by hand. The potentials have no explicit long-range electrostatics. PET-MAD's energies favour large dipoles more than r²SCAN's do, so it probably exaggerates differences between layers. The slab's free faces can set its gap. The melt's height is fixed by an assumed volume for each oxide, which the added thickness mostly repeats.", "note": "This is one small glass. Its step scatters from glass to glass by 0.6 to 1.2 V, depending on the layer, so only the mean of many is a prediction. A state's shares are as the DFT code divides it among the atoms, and another division would give other shares.", "zero_of_the_shifts": "The blank only adds HfO₂ to HfO₂, which should shift nothing, yet its vacuum step lies 0.26 ± 0.05 V from that of the stack with no layer, for an unknown cause. So the zero of these shifts is unsure by about that much, and those from the blank were mostly more negative than the measured ones.", "threshold_shift_of_all_cells_V": {"mean": 0.107, "standard_error": 0.062, "cells": 126, "mean_from_the_stack_with_no_layer": 0.369}, "r2SCAN": {"vacuum_step_hafnia_less_silica_eV": -2.124, "slab_gap_eV": 2.645, "highest_filled_state_shares": {"O": 0.94, "Si": 0.06, "Hf": 0.0, "Ga": 0.0, "Nb": 0.0}, "lowest_empty_state_shares": {"O": 0.33, "Si": 0.02, "Hf": 0.04, "Ga": 0.02, "Nb": 0.6}, "threshold_shift_V": 1.577, "largest_force_left_eV_per_angstrom": 0.247, "dopants": {"Ga": {"effective_coordination_number": 4.26, "oxygen_bond_angstrom": 1.878, "share_of_its_oxygens_on_Si": 0.27, "share_of_its_oxygens_on_Hf": 0.73}, "Nb": {"effective_coordination_number": 4.83, "oxygen_bond_angstrom": 1.924, "share_of_its_oxygens_on_Si": 0.5, "share_of_its_oxygens_on_Hf": 0.4}}, "Si_O_Si_bridges": 39, "oxygens_on_one_Si": 17, "O_O_bonds": 0}, "structure_from_the_learned_potentials": {"cell_angstrom": [10.5, 10.5, 29.0], "elements": "O O Si Si O O O O O Si O O O Si Si Si O O Si O Si O O Si O Si O Si O O O O O O O Si Si O Si O Si Si Si O O O Si Si O Si O O O O Si O O Si O O O O O O Si O O O O O Si O Hf O O O O Hf Hf Hf O O O O O Hf O Hf O Hf O O O O Hf Hf O O Hf O O O Hf Hf Hf O O O O Hf O O Hf O O Hf Hf O O O O O O O O Hf O Hf O O O O Hf O O O Hf Hf O Hf O O Hf O Ga O Nb O Ga Ga Nb O O O O O O Ga O O O Ga O O Ga O", "tags": "0101110001010011111010110011101101100000001000010100000110111011010100112212122211112121211122221212111212221122211211221221111211121221222112121111111111111111111111", "positions_angstrom": [[4.548, 9.423, 6.402], [9.824, 3.539, 9.448], [1.286, 8.733, 9.011], [0.695, 2.723, 9.816], [9.47, 8.721, 18.522], [3.69, 1.954, 11.082], [8.358, 1.677, 8.572], [8.595, 7.397, 7.865], [8.01, 4.345, 7.677], [4.413, 5.554, 10.211], [7.079, 8.586, 5.912], [0.87, 1.776, 11.068], [4.397, 6.359, 8.789], [4.321, 5.8, 7.292], [1.406, 8.197, 14.841], [3.915, 1.104, 12.421], [8.603, 7.271, 13.385], [9.631, 5.126, 14.156], [9.353, 5.934, 12.736], [0.946, 1.65, 8.554], [10.036, 6.623, 8.114], [2.76, 8.645, 8.323], [5.934, 1.518, 9.795], [8.549, 7.37, 18.21], [8.089, 6.135, 5.686], [7.242, 4.876, 6.332], [6.161, 8.081, 12.646], [4.544, 2.397, 9.786], [6.465, 2.147, 15.126], [6.336, 0.711, 5.43], [1.623, 8.253, 13.216], [3.026, 5.972, 11.003], [6.229, 2.314, 7.469], [6.497, 5.699, 13.667], [0.064, 5.543, 7.194], [0.662, 1.818, 6.943], [0.393, 9.435, 6.336], [3.767, 2.085, 8.404], [6.037, 2.273, 5.872], [2.039, 2.406, 6.367], [8.977, 3.139, 8.141], [6.831, 1.205, 8.47], [1.464, 9.552, 12.187], [0.237, 0.528, 6.037], [6.647, 10.227, 7.849], [4.456, 2.57, 5.731], [3.451, 2.866, 6.986], [6.954, 7.246, 13.792], [1.895, 8.942, 5.894], [1.701, 5.137, 11.47], [9.952, 2.892, 6.858], [6.951, 3.549, 5.36], [3.434, 4.455, 7.268], [9.718, 8.455, 5.743], [8.378, 7.651, 6.278], [4.632, 3.993, 9.852], [1.575, 4.061, 10.266], [3.227, 8.516, 6.749], [0.071, 10.257, 12.728], [2.161, 4.486, 12.926], [2.86, 10.382, 12.45], [3.613, 6.975, 6.422], [2.935, 8.014, 15.617], [5.71, 5.836, 11.133], [6.135, 9.835, 6.351], [8.235, 5.221, 11.807], [0.512, 7.299, 9.187], [9.066, 1.853, 14.298], [0.296, 9.447, 7.949], [5.799, 5.492, 6.726], [6.635, 5.012, 12.187], [1.394, 9.233, 10.573], [1.564, 0.032, 22.11], [5.398, 8.787, 21.631], [1.654, 8.81, 18.06], [0.195, 0.036, 23.583], [0.36, 9.356, 15.264], [9.401, 1.782, 23.21], [1.563, 7.032, 22.109], [9.401, 8.781, 23.213], [0.925, 6.798, 15.604], [0.28, 5.917, 11.893], [3.744, 1.994, 13.815], [7.827, 10.326, 13.56], [5.444, 7.035, 23.589], [2.858, 3.489, 18.096], [8.255, 0.032, 23.639], [5.29, 5.186, 19.431], [2.676, 1.782, 21.827], [0.053, 5.292, 19.576], [1.059, 2.003, 13.806], [6.608, 3.478, 20.026], [0.196, 7.035, 23.584], [8.255, 3.533, 23.637], [4.148, 8.781, 23.214], [6.812, 7.033, 22.115], [8.819, 3.759, 16.612], [0.148, 5.288, 21.626], [7.285, 1.878, 13.034], [7.924, 1.783, 21.827], [4.115, 10.49, 19.593], [4.133, 3.422, 19.629], [4.892, 8.847, 16.138], [1.563, 3.533, 22.11], [2.306, 7.03, 17.411], [8.255, 7.032, 23.64], [5.444, 0.034, 23.588], [7.924, 5.284, 21.826], [3.519, 5.467, 18.149], [5.488, 1.743, 19.416], [7.926, 8.782, 21.827], [5.444, 3.534, 23.589], [4.148, 5.282, 23.215], [5.964, 7.008, 20.039], [1.558, 1.819, 18.048], [4.148, 1.781, 23.216], [5.46, 8.838, 19.375], [4.172, 8.056, 17.97], [0.149, 8.787, 21.627], [5.398, 5.287, 21.632], [0.845, 5.478, 17.729], [0.195, 3.534, 23.582], [3.003, 3.533, 23.637], [0.974, 3.987, 15.685], [6.56, 4.992, 17.998], [0.15, 1.9, 19.552], [1.43, 3.673, 19.891], [6.813, 0.032, 22.116], [6.68, 10.493, 19.922], [7.1, 1.944, 17.942], [9.422, 3.573, 19.259], [3.003, 0.032, 23.638], [7.909, 10.309, 18.066], [0.148, 1.787, 21.625], [2.677, 8.783, 21.823], [5.838, 10.126, 17.419], [9.4, 5.282, 23.212], [6.812, 3.533, 22.115], [5.397, 1.788, 21.631], [4.62, 1.51, 15.738], [9.204, 0.756, 19.173], [3.002, 7.032, 23.637], [2.67, 0.096, 18.228], [2.676, 5.283, 21.825], [9.449, 10.343, 14.547], [1.246, 0.019, 19.963], [2.138, 3.283, 14.36], [8.856, 6.336, 19.398], [6.136, 9.715, 13.294], [0.476, 8.785, 19.618], [10.025, 5.212, 15.982], [5.526, 0.711, 12.377], [8.93, 6.584, 16.822], [3.363, 10.469, 16.389], [4.236, 1.897, 17.791], [3.358, 3.205, 15.967], [5.07, 10.218, 14.699], [10.247, 1.585, 12.442], [6.434, 7.866, 15.217], [6.276, 3.472, 12.358], [1.214, 7.042, 19.943], [8.137, 2.11, 15.947], [8.656, 2.026, 11.732], [7.174, 8.248, 18.161], [7.772, 3.68, 18.4], [8.659, 0.314, 16.299]]}, "structure_after_r2SCAN": {"cell_angstrom": [10.5, 10.5, 29.0], "elements": "O O Si Si O O O O O Si O O O Si Si Si O O Si O Si O O Si O Si O Si O O O O O O O Si Si O Si O Si Si Si O O O Si Si O Si O O O O Si O O Si O O O O O O Si O O O O O Si O Hf O O O O Hf Hf Hf O O O O O Hf O Hf O Hf O O O O Hf Hf O O Hf O O O Hf Hf Hf O O O O Hf O O Hf O O Hf Hf O O O O O O O O Hf O Hf O O O O Hf O O O Hf Hf O Hf O O Hf O Ga O Nb O Ga Ga Nb O O O O O O Ga O O O Ga O O Ga O", "tags": "0101110001010011111010110011101101100000001000010100000110111011010100112212122211112121211122221212111212221122211211221221111211121221222112121111111111111111111111", "positions_angstrom": [[4.548, 9.423, 6.402], [9.838, 3.539, 9.45], [1.286, 8.733, 9.011], [0.714, 2.727, 9.799], [9.739, 8.472, 18.208], [3.723, 1.782, 11.046], [8.358, 1.677, 8.572], [8.595, 7.397, 7.865], [8.01, 4.345, 7.677], [4.524, 5.506, 10.173], [7.079, 8.586, 5.912], [0.84, 1.918, 11.158], [4.397, 6.359, 8.789], [4.321, 5.8, 7.292], [1.637, 7.775, 14.658], [4.05, 0.83, 12.292], [8.851, 7.056, 13.308], [9.837, 4.839, 13.964], [9.575, 5.727, 12.602], [0.946, 1.65, 8.554], [10.045, 6.635, 8.098], [2.76, 8.645, 8.323], [5.95, 1.506, 9.794], [8.812, 7.125, 17.942], [8.089, 6.135, 5.686], [7.242, 4.876, 6.332], [6.452, 7.832, 12.477], [4.547, 2.35, 9.777], [6.654, 1.813, 14.808], [6.336, 0.711, 5.43], [1.794, 7.973, 13.044], [3.196, 5.849, 11.072], [6.229, 2.314, 7.469], [6.73, 5.444, 13.466], [0.078, 5.561, 7.18], [0.662, 1.818, 6.943], [0.393, 9.435, 6.336], [3.767, 2.085, 8.404], [6.037, 2.273, 5.872], [2.039, 2.406, 6.367], [8.977, 3.139, 8.141], [6.831, 1.205, 8.47], [1.596, 9.34, 12.146], [0.237, 0.528, 6.037], [6.647, 10.227, 7.849], [4.456, 2.57, 5.731], [3.451, 2.866, 6.986], [7.187, 6.987, 13.643], [1.895, 8.942, 5.894], [1.885, 4.944, 11.421], [9.952, 2.892, 6.858], [6.951, 3.549, 5.36], [3.434, 4.455, 7.268], [9.718, 8.455, 5.743], [8.378, 7.651, 6.278], [4.657, 3.935, 9.861], [1.725, 3.995, 10.117], [3.227, 8.516, 6.749], [0.203, 10.019, 12.719], [2.264, 4.142, 12.812], [2.992, 10.129, 12.378], [3.613, 6.975, 6.422], [3.156, 7.654, 15.404], [5.923, 5.76, 10.948], [6.135, 9.835, 6.351], [8.46, 5.11, 11.6], [0.512, 7.299, 9.187], [9.055, 2.119, 13.647], [0.296, 9.447, 7.949], [5.799, 5.492, 6.726], [6.861, 4.878, 11.934], [1.422, 9.223, 10.542], [1.827, -0.304, 21.83], [5.662, 8.451, 21.351], [1.928, 8.487, 17.814], [0.459, -0.3, 23.303], [0.507, 8.821, 15.153], [9.664, 1.446, 22.93], [1.827, 6.696, 21.829], [9.664, 8.445, 22.933], [1.214, 6.34, 15.329], [0.499, 5.772, 11.809], [3.949, 1.695, 13.685], [8.054, 10.092, 13.471], [5.707, 6.699, 23.309], [3.081, 3.156, 17.858], [8.519, -0.304, 23.359], [5.554, 4.854, 19.144], [2.939, 1.446, 21.547], [0.237, 4.984, 19.324], [1.2, 1.6, 13.858], [6.873, 3.156, 19.751], [0.46, 6.699, 23.304], [8.519, 3.197, 23.357], [4.412, 8.445, 22.934], [7.076, 6.697, 21.835], [9.006, 3.416, 16.316], [0.412, 4.952, 21.346], [7.335, 1.64, 12.554], [8.187, 1.447, 21.547], [4.382, 10.124, 19.357], [4.39, 3.102, 19.375], [5.075, 8.528, 15.904], [1.827, 3.197, 21.83], [2.564, 6.684, 17.231], [8.518, 6.696, 23.36], [5.708, -0.302, 23.308], [8.188, 4.948, 21.546], [3.769, 5.134, 17.913], [5.719, 1.408, 19.177], [8.19, 8.446, 21.547], [5.708, 3.198, 23.309], [4.411, 4.946, 22.935], [6.271, 6.669, 19.751], [1.78, 1.49, 17.794], [4.412, 1.445, 22.936], [5.75, 8.506, 19.117], [4.442, 7.71, 17.744], [0.413, 8.451, 21.347], [5.661, 4.951, 21.352], [1.057, 5.208, 17.518], [0.459, 3.198, 23.302], [3.267, 3.197, 23.357], [1.19, 3.618, 15.62], [6.772, 4.619, 17.684], [0.379, 1.599, 19.268], [1.655, 3.356, 19.626], [7.076, -0.304, 21.836], [6.962, 10.165, 19.626], [7.238, 1.591, 17.694], [9.643, 3.28, 18.946], [3.267, -0.304, 23.358], [8.136, 10.099, 17.686], [0.412, 1.451, 21.345], [2.94, 8.447, 21.543], [6.062, 9.863, 17.085], [9.663, 4.946, 22.932], [7.076, 3.197, 21.835], [5.661, 1.452, 21.351], [4.886, 1.169, 15.571], [9.423, 0.51, 18.815], [3.266, 6.696, 23.357], [2.924, -0.207, 17.998], [2.939, 4.947, 21.545], [9.638, 9.701, 14.338], [1.476, -0.296, 19.696], [2.307, 2.895, 14.231], [9.106, 6.126, 19.168], [6.384, 9.466, 13.113], [0.73, 8.463, 19.328], [10.274, 4.877, 15.773], [5.629, 0.378, 12.141], [9.187, 6.284, 16.588], [3.566, 10.12, 16.151], [4.404, 1.506, 17.607], [3.595, 2.864, 15.802], [5.247, 9.894, 14.462], [10.161, 1.31, 12.307], [6.666, 7.573, 15.06], [6.511, 3.328, 11.968], [1.49, 6.718, 19.666], [8.419, 1.905, 15.369], [8.629, 1.218, 11.259], [7.434, 8.002, 17.867], [7.99, 3.297, 18.056], [9.01, 0.182, 15.908]]}, "run_times": ["melt and quench of 2 cells with the learned potential PET-MAD, 64 runs (166 atoms): 2,062 to 4,913 s each on 4 vCPUs (AMD EPYC, Intel Xeon).", "r²SCAN relaxation, 128 runs (166 atoms): 105 to 1,262 s each on 16 vCPUs (AMD EPYC, Intel Xeon).", "HSE06 single point, 4 runs (166 atoms): 441 to 734 s each on 16 vCPUs (AMD EPYC)."]}